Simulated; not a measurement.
{"formula": "Sr2MgBi2", "space_group": "Cmc2_1", "property": "band gap under pressure", "method": {"name": "r²SCAN+rVV10, from cells of slightly less and more volume with the shape and atoms relaxed, at 0 K", "program": "dft", "known_error": "In our tests of r²SCAN on nine mostly stiff crystals without moments, the gap's dE/d ln V was on average 1.0 eV from the measured one and its dE/dP 7 meV per GPa, though a soft crystal's error per GPa can be many times that."}, "notes": ["The remaining notes are on the crystal's structure and ground state.", "The ground state's two gaps alone don't show whether spin–orbit coupling has inverted the bands.", "Without spin–orbit coupling, the gap in r²SCAN+rVV10 of a compound of Pb, Bi or Po can be far wider than the real one, as it is in PbTe and Bi₂Te₃.", "With spin–orbit coupling a gap in r²SCAN+rVV10 is usually too narrow, unless the bands are inverted, so it needn't be nearer the real one than the gap without."], "caution": "Some of these results are doubtful; see the notes after them.", "values": {"gap_slope_with_pressure_meV_per_GPa": null, "gap_slope_with_log_volume_eV": null, "least_direct_gap_slope_with_log_volume_eV": -0.82, "hydrostatic_bulk_modulus_GPa": 28.6}, "structure": {"cell": {"a": 4.862, "b": 18.159, "c": 7.985}, "sites": [["Sr", "4a", 0, 0.0268, 0], ["Sr", "4a", 0, 0.2021, 0.3256], ["Mg", "4a", 0, 0.4047, 0.158], ["Bi", "4a", 0, 0.1725, 0.7499], ["Bi", "4a", 0, 0.4345, 0.7861]], "relaxed_in": "r²SCAN+rVV10", "starting_structure": "a calculated one from the Open Quantum Materials Database"}, "ground_state": {"method": "r²SCAN+rVV10", "program": "dft", "energy_above_hull_meV_per_atom": 0, "band_gap_eV": 0.99, "band_gap_with_spin_orbit_eV": 0.51, "magnetic_order": "none"}, "notes_on_the_results": {"notes": ["With 2% less and more volume (steps of 0.02 in ln V), and the shape and atoms relaxed, the pressure changes by +0.58 and −0.56 GPa, which is a bulk modulus of 28.6 GPa. Each 1% of volume changes a by 0.10%, b by 0.20% and c by 0.70%.", "The r²SCAN+rVV10 gap changes by −74 meV when squeezed and by −24 meV when stretched. Those make no single slope, as the bottom of the conduction bands moves to another k-point when squeezed. The squeezed side alone gives a dE/d ln V of 3.70 eV and the stretched side −1.18, and neither counts as a result.", "The least direct gap changes by +14 meV when squeezed and by −19 meV when stretched, so its dE/d ln V is −0.82 eV and its dE/dP is 28.6 meV per GPa.", "A slope of under 1 eV in the volume is within the method's error, so even its sign is unsure.", "Spin–orbit coupling may invert the bands, and these values, which leave it out, could then be far off."]}, "run_times": {"this_property": ["r²SCAN+rVV10 relaxation in a fixed cell, 8 runs (10 atoms, 144 k-points): from 11 s (1 step) to 29 s (4 steps) on 16 vCPUs, summing to 2.6 min.", "r²SCAN+rVV10 single point with band energies, 3 runs (10 atoms, bands at 18 k-points): from 30 s (60 k-points) to 32 s (80 k-points) on 4 vCPUs (AMD EPYC), summing to 93 s.", "Together these used 48 vCPU-minutes."]}}